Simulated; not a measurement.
{"formula": "NaPaN2", "space_group": "R-3m", "property": "relaxed structure and formation energy", "method": {"name": "r²SCAN", "program": "dft", "known_error": "On compounds of Pa to Cm in our tests, with or without rVV10, it missed over 50 measured formation enthalpies by 0.07 to 0.08 eV per atom and 147 volumes by 2.2% on average. Its competing phases and elements may have used any of our builds. Put on one zero, their energies agreed within 0.13 meV per atom in nine of ten, but about one magnetic run in fifty ended in another state."}, "notes": ["A learned potential took the relaxation's first steps, and DFT finished it. No distortion of lower symmetry was looked for, except any that an order of spins or orbitals brings, so the crystal may be unstable against one.", "The values with spin–orbit coupling rest on a further run, with no atom moved. All the others leave it out. With Pa to Cm we haven't tested the coupling's effect on the formation energy against measurement, and it can differ much between functionals and between programs.", "The hull is built from a list of measured and predicted phases of these elements, in the same method. Most of those were relaxed by a learned potential and then loosely by DFT, which in a few left the potential's cell as it was.", "In our tests the cohesive energies of Th to Cm missed by up to 1 eV per atom.", "The formation energy is relative to bcc Na, tetragonal Pa and N₂ molecules.", "Our list of phases has no other structure of this formula, so none was compared.", "Few compounds of Pa have been made, so a missing competing phase is likelier than usual.", "Protactinium has no stable isotope, so this crystal is radioactive.", "The gap in r²SCAN is typically 20 to 30% too narrow, by our tests.", "With spin–orbit coupling a gap in r²SCAN is usually too narrow, so it needn't be nearer the real one than the gap without."], "structure": {"cell": {"a": 3.574, "c": 16.875}, "sites": [["Na", "3a", 0, 0, 0], ["Pa", "3b", 0, 0, 0.5], ["N", "6c", 0, 0, 0.228]], "relaxed_in": "r²SCAN", "before_relaxation": {"source": "a calculated one from the Open Quantum Materials Database", "space_group": "R-3m", "cell": {"a": 3.576, "c": 16.736}, "sites": [["Na", "3a", 0, 0, 0], ["Pa", "3b", 0, 0, 0.5], ["N", "6c", 0, 0, 0.2281]]}}, "values": {"formation_energy_eV_per_atom": -1.435, "energy_above_hull_meV_per_atom": 0, "cohesive_energy_eV_per_atom": 5.69, "band_gap_eV": 2.24, "gap_is_direct": false, "least_direct_gap_eV": 2.78, "density_g_per_cm3": 7.53, "volume_Å3_per_atom": 15.56, "magnetic_order": "none", "formation_energy_with_spin_orbit_eV_per_atom": -1.458, "band_gap_with_spin_orbit_eV": 1.93, "least_direct_gap_with_spin_orbit_eV": 2.31, "dimensions_of_bonding": 3, "is_polar": false, "nearest_neighbours_Å": {"Pa–N": 2.31, "Na–N": 2.72}, "neighbours": {"Na": "6 N at 2.72 Å [NaN₆ octahedron, angles 82 to 98°]", "Pa": "6 N at 2.31 Å, 6 Na at 3.49 Å and 6 Pa at 3.57 Å [PaN₆ octahedron, angles 79 to 101°]", "N": "3 Pa at 2.31 Å and 3 Na at 2.72 Å"}, "shortest_distances_of_other_pairs_Å": {"Na–Na": 3.57}, "lowest_mixture_of_other_formulas": [{"formula": "Pa7N12", "space_group": "R-3", "share_of_atoms": 0.679, "formation_energy_eV_per_atom": -1.9, "structure_is_by_analogy": true}, {"formula": "Na", "share_of_atoms": 0.214}, {"formula": "NaN2", "space_group": "P4/mmm", "share_of_atoms": 0.107, "formation_energy_eV_per_atom": -0.142, "structure_is_from": "OQMD"}], "energy_above_that_mixture_meV_per_atom": -130}, "notes_on_the_results": {"notes": ["Through its 6 N, Na shares edges with 6 Na and 6 Pa, and corners with 6 Pa. Through its 6 N, Pa shares edges with 6 Na and 6 Pa, and corners with 6 Na.", "The relaxed crystal is itself among the listed phases, one from OQMD.", "No moments survive from a start with parallel spins.", "The band gap is indirect, from the zone-boundary point k = (0.5, 0, 0.5) to the zone-boundary point k = (0, 0, 1.5). The least direct gap lies at the zone-boundary point k = (0.5, 0, 0.5). Here k is in the reciprocal axes of the conventional cell."]}, "run_times": {"relaxation_and_ground_state": ["The learned potential PET-MAD, first guess at the structure, which DFT may not use (4 atoms): 11 s on 4 vCPUs (AMD EPYC).", "r²SCAN single point, 3 runs (4 atoms): from 4 s (196 k-points, spin-polarised) to 9 s (784 k-points) on 4 vCPUs (Intel Xeon), summing to 17 s.", "r²SCAN relaxation (4 atoms, 196 k-points, 7 steps): 6 s on 4 vCPUs (Intel Xeon).", "r²SCAN single point with band energies, 2 runs (4 atoms, 196 k-points): 7 s (bands at 8 k-points) and 9 s (bands at 98 k-points) on 4 vCPUs (Intel Xeon).", "r²SCAN+SOC single point with band energies, 2 runs (4 atoms, 108 k-points): 6 s (bands at 10 k-points) and 8 s (with a search for the band edges over many further k-points) on 4 vCPUs (Intel Xeon).", "Together these used 4.3 vCPU-minutes."]}}